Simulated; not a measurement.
{"formula": "YRhGa3Ge", "space_group": "I4mm", "property": "relaxed structure and formation energy", "method": {"name": "r²SCAN", "program": "dft", "known_error": "On alloys and other crystals with few anions or none in our tests, it missed measured formation enthalpies by 0.05 eV per atom and volumes by 1.5% on average. Its competing phases and elements may have used any of our builds. Put on one zero, their energies agreed within 0.13 meV per atom in nine of ten, but about one magnetic run in fifty ended in another state."}, "notes": ["A learned potential took the relaxation's first steps, and DFT finished it. No distortion of lower symmetry was looked for, except any that an order of spins or orbitals brings, so the crystal may be unstable against one.", "The hull is built from a list of measured and predicted phases of these elements, in the same method. Most of those were relaxed by a learned potential and then loosely by DFT, which in a few left the potential's cell as it was.", "In our tests the cohesive energies of 22 transition metals missed by 0.4 eV per atom on average, and a compound carries its elements' errors in proportion.", "The states at the Fermi level are averaged over about 0.1 eV.", "A label such as Y1 counts that element's sites, in the structure's order.", "The formation energy is relative to hcp Y (ferromagnetic in r²SCAN, unlike the real metal; the moments lower that metal by about 40 meV per Y atom), fcc Rh, α-Ga and diamond Ge.", "Our list of phases has no other structure of this formula, so none was compared."], "structure": {"cell": {"a": 4.25, "c": 24.384}, "sites": [["Y", "2a", 0, 0, 0], ["Y", "2a", 0, 0, 0.2917], ["Rh", "2a", 0, 0, 0.1408], ["Rh", "2a", 0, 0, 0.8617], ["Ga", "4b", 0, 0.5, 0.0863], ["Ga", "4b", 0, 0.5, 0.196], ["Ga", "4b", 0, 0.5, 0.4071], ["Ge", "2a", 0, 0, 0.4984], ["Ge", "2a", 0, 0, 0.7653]], "relaxed_in": "r²SCAN", "before_relaxation": {"source": "a calculated one, made by putting other elements into a structure from the Materials Project or the Crystallography Open Database and relaxing it with the learned potential PET-OMat", "space_group": "I4mm", "cell": {"a": 4.287, "c": 24.642}, "sites": [["Y", "2a", 0, 0, 0], ["Y", "2a", 0, 0, 0.2924], ["Rh", "2a", 0, 0, 0.1406], ["Rh", "2a", 0, 0, 0.8621], ["Ga", "4b", 0, 0.5, 0.0853], ["Ga", "4b", 0, 0.5, 0.1967], ["Ga", "4b", 0, 0.5, 0.4086], ["Ge", "2a", 0, 0, 0.4957], ["Ge", "2a", 0, 0, 0.766]]}}, "values": {"formation_energy_eV_per_atom": -0.655, "energy_above_hull_meV_per_atom": 56, "cohesive_energy_eV_per_atom": 4.31, "band_gap_eV": 0.0, "states_at_fermi_level_per_eV_per_atom": 0.25, "unenhanced_sommerfeld_coefficient_mJ_per_K2_per_mol_of_atoms": 0.59, "density_g_per_cm3": 7.14, "volume_Å3_per_atom": 18.35, "magnetic_order": "none", "dimensions_of_bonding": 3, "is_polar": true, "nearest_neighbours_Å": {"Rh–Ge": 2.35, "Rh–Ga": 2.4, "Y–Ga": 2.99, "Y–Ge": 3.01}, "neighbours": {"Y1": "8 Ga (4 at 2.99 and 4 at 3.11 Å), 4 Ge at 3.01 Å and 2 Rh at 3.37 and 3.43 Å", "Y2": "4 Ge at 3.07 Å, 8 Ga (4 at 3.16 and 4 at 3.53 Å) and 4 Rh at 3.46 Å", "Rh1": "8 Ga (4 at 2.51 and 4 at 2.52 Å) [cube]", "Rh2": "1 Ge at 2.35 Å, 4 Ga at 2.40 Å and 5 Y (1 at 3.37 and 4 at 3.46 Å)", "Ga1 and Ga2": "2 Rh at 2.51 to 2.52 Å, 5 Ga (1 at 2.68 and 4 at 3.00 Å), 2 Y at 2.99 to 3.16 Å and 2 Ge at 2.71 to 3.02 Å", "Ga3": "2 Rh at 2.40 Å (125° apart), 4 Ga at 3.00 Å, 2 Ge at 3.08 Å and 4 Y (2 at 3.11 and 2 at 3.53 Å)", "Ge1": "4 Y at 3.01 Å and 8 Ga (4 at 3.02 and 4 at 3.08 Å) [cuboctahedron]", "Ge2": "1 Rh at 2.35 Å, 4 Ga at 2.71 Å and 4 Y at 3.07 Å"}, "lowest_mixture_of_other_formulas": [{"formula": "Y2Rh3Ga9", "space_group": "Cmcm", "share_of_atoms": 0.778, "formation_energy_eV_per_atom": -0.766, "structure_is_from": "the Materials Project"}, {"formula": "Y3Ge5", "space_group": "Fdd2", "share_of_atoms": 0.148, "formation_energy_eV_per_atom": -0.774, "structure_is_from": "the Materials Project"}, {"formula": "Ge", "share_of_atoms": 0.074}], "energy_above_that_mixture_meV_per_atom": 56}, "notes_on_the_results": {"notes": ["No lower state came from starting with parallel or opposed spins.", "Its electrons could fill whole bands, but these overlap the next by at least 1.43 eV."]}, "run_times": {"relaxation_and_ground_state": ["The learned potential PET-MAD, first guess at the structure, which DFT may not use (12 atoms): 13 s on 4 vCPUs (Intel Xeon).", "r²SCAN single point, 8 runs (12 atoms): from 11 s (144 k-points, light settings) to 51 s (144 k-points, spin-polarised, light settings) on 4 vCPUs, summing to 3.0 min.", "r²SCAN single point, 4 runs (24 atoms, spin-polarised, light settings): from 17 s (72 k-points) to 37 s (100 k-points) on 16 vCPUs, summing to 1.8 min.", "r²SCAN relaxation (12 atoms, 243 k-points, 5 steps): 29 s on 4 vCPUs (Intel Xeon 6975P-C).", "r²SCAN single point with band energies (12 atoms, 243 k-points, bands at 106 k-points): 52 s on 4 vCPUs (Intel Xeon 6975P-C).", "Together these used 47 vCPU-minutes."]}}